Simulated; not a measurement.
{"formula": "Ga(IO3)3", "space_group": "P6_3", "property": "point defect", "of": {"defect": "O vacancy", "site": ["O", "6c", 0.0482, 0.2207, 0.8928]}, "method": {"name": "DD-RSH-CAM supercell at one k-point, with the atoms held where r²SCAN left them after a search in PBEsol, and corrected for its size", "program": "VASP 6.6.1, with our DFT code for the band gap and the permittivities, and pydefect 0.10.1 for the correction", "known_error": "Seven anion vacancies' levels were 0.2 eV from measured ones on average."}, "notes": ["In our tests on nine oxides of Zn, Cd or main-group metals, DD-RSH-CAM's gap was always wider than the measured one, by 0.7 eV on average. So this gap may be too wide, and levels may lie nearer one edge or both than is given.", "The remaining notes are on the crystal's structure and ground state.", "The gap in r²SCAN is typically 20 to 30% too narrow, by our tests."], "caution": "Some of these results are doubtful; see the notes after them.", "structure": {"cell": {"a": 9.128, "c": 5.308}, "sites": [["Ga", "2b", "1/3", "2/3", 0], ["I", "6c", 0.0226, 0.3364, 0.642], ["O", "6c", 0.0482, 0.2207, 0.8928], ["O", "6c", 0.127, 0.5498, 0.7894], ["O", "6c", 0.1915, 0.7128, 0.2283]], "relaxed_in": "r²SCAN", "starting_structure": "a measured one from the Crystallography Open Database"}, "values": {"host_band_gap_eV": 6.29, "stable_charges": null, "transition_levels": [{"charges": "+2/0", "above_valence_band_eV": 2.44, "below_conduction_band_eV": 3.85}, {"charges": "0/-2", "above_valence_band_eV": null, "below_conduction_band_eV": null}]}, "ground_state": {"method": "r²SCAN", "program": "our DFT code", "energy_above_hull_meV_per_atom": 0, "magnetic_order": "none"}, "notes_on_the_results": {"notes": ["Charges from +2 to −2 were calculated, in a supercell of 78 atoms whose images lie 10.6 Å apart. There, at one mean-value k-point, away from Γ, VASP relaxed eleven defect structures with PBEsol, and then, with r²SCAN, the best at each charge that the defect held. A relaxation stops, often at its first step in the second functional, once it is predicted to gain under 4 meV more in the first or 8 meV in the second, and that gain is counted. One that runs out of steps may have up to 50 meV left. The size correction (after Kumagai and Oba) uses a static permittivity of 6.7 to 8.8 by axis. Of three sites it is on the one that is lowest at a charge of +2, by 0.67 and 0.92 eV in PBEsol. Its other charges were started only there, and on another site its levels may differ.", "VASP then ran DD-RSH-CAM on five of the defect's structures and on the perfect cell, with the atoms held. Those are the states that were stable in r²SCAN or might become so, and the hybrid hasn't tested any other charge. The valence-band top is the perfect cell's highest level, moved by r²SCAN's step from its k-point to the true top, and the gap of 6.3 eV is DD-RSH-CAM's by our DFT code. These values leave out spin–orbit coupling, which narrows the ground state's gap by 0.06 eV. DD-RSH-CAM's share of exact exchange falls from 100% at short range to 26% at long range, which is the inverse of the crystal's electronic permittivity, and is half way between at 0.4 Å.", "The study in r²SCAN has these doubts. At a charge of −2, but for the move of the conduction-band bottom to HSE06's, electrons are bound hardly more deeply than in the perfect crystal, if at all, and may lie on the host. So that charge isn't counted. Whether a charge more negative than 0 is stable isn't known, since that turns on an energy that this method can't give. The hybrid ran only on its structures, so a level beside a charge of −2 isn't settled here either.", "As the Fermi level rises through the gap, the defect's charge seems to go from +2 to 0, then −2. (+2/0) lies 2.44 eV above the valence-band top and 3.85 eV below the conduction-band bottom. It takes more than one electron at once, but there the charge +1 lies 0.08 eV higher, so near that a negative U isn't shown. (0/−2) isn't settled, and came out 4.99 eV above the valence-band top and 1.30 eV below the conduction-band bottom. It takes more than one electron at once (negative U), and there the charge −1 lies 0.42 eV higher.", "Counting from the valence-band top, the study from r²SCAN's energies, in HSE06's gap of 4.9 eV, has (+2/0) at 1.72 eV; (0/−2) at 3.87 eV. That puts (+2/0) 3.19 eV and (0/−2) 1.03 eV below HSE06's conduction-band bottom. Not all of that study's levels are settled.", "At a charge of +2, its nearest I (at first 1.79 Å away) moves about 0.6 Å outwards. At a charge of 0, its nearest I (at first 1.79 Å away) moves by under 0.05 Å on average. At a charge of −2, its nearest I (at first 1.79 Å away) moves about 0.1 Å outwards.", "At a charge of +2, DD-RSH-CAM leaves a force of 2.2 eV/Å, net of any in the perfect cell, on an atom, so that state might gain up to some tenths of an eV by relaxing."]}, "run_times": {"this_property": ["Our DFT code, r²SCAN DFPT permittivity and Born charges with their ground state (26 atoms, 45 k-points, further k-points of its own for the field's response): 22 s on 16 vCPUs (AMD EPYC).", "Our DFT code, RPA@r²SCAN dielectric matrix at one q-point with its ground state (26 atoms, 2 k-points, 1,598 empty bands, 150 eV screening cutoff): 63 s on 16 vCPUs (AMD EPYC).", "Our DFT code, DD-RSH-CAM single point (26 atoms, 16 k-points): 48 s on 16 vCPUs (AMD EPYC).", "Our DFT code, DD-RSH-CAM's screened stand-in single point with band energies (26 atoms, 16 k-points, bands at 2 k-points): 1.8 min on 16 vCPUs (AMD EPYC).", "Our DFT code, r²SCAN single point (26 atoms, 45 k-points): 16 s on 4 vCPUs (AMD EPYC).", "Our DFT code, HSE06 single point with band energies (26 atoms, 16 k-points, bands at 2 k-points): 63 s on 16 vCPUs (AMD EPYC).", "Our DFT code, r²SCAN single point with band energies (26 atoms, 96 k-points, bands at 4 k-points): 23 s on 4 vCPUs (AMD EPYC).", "Our DFT code, r²SCAN DFPT Γ-point phonons, permittivity and Born charges with their ground state (26 atoms, 45 k-points, further k-points of its own for the field's response): 76 s on 16 vCPUs (AMD EPYC).", "pydefect, finite-size charge corrections, 18 runs: 2 to 3 s each on 4 vCPUs, summing to 43 s.", "Its runs, timed or not, include those on the perfect crystal, and the semilocal search for the defect's structures."]}}